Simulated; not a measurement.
{"formula": "Ta2Au", "space_group": "Fmmm", "property": "electric field gradients and quadrupole couplings", "method": {"name": "r²SCAN", "program": "dft", "known_error": "These runs use's own PAW data, which differ from the ground state's."}, "notes": ["The gradients are for atoms at rest. Vzz is the tensor's principal value of largest size. A coupling is the size of eQVzz/h, for the isotope's tabulated quadrupole moment Q (Stone, IAEA, INDC(NDS)-0833, 2021).", "Spin–orbit coupling is left out, which can move the gradients at and beside Ta and Au. In our tests it moved some heavy elements' by next to nothing, and Bi's in Bi₂Se₃ by over half."], "caution": "Some of these results are doubtful; see the notes after them.", "structure": {"cell": {"a": 3.657, "b": 4.302, "c": 13.393}, "sites": [["Ta", "8i", 0, 0, 0.3333], ["Au", "4a", 0, 0, 0]], "relaxed_in": "r²SCAN", "starting_structure": "a calculated one from the Open Quantum Materials Database"}, "values": {"sites": {"Ta": {"Vzz_1e21_V_per_m2": -5.49, "asymmetry": 0.29, "isotope": "181Ta", "quadrupole_coupling_size_MHz": 421, "highest_NQR_line_MHz": 89.4}, "Au": {"Vzz_1e21_V_per_m2": -26.7, "asymmetry": 0.46, "Vzz_axis": "along c", "isotope": "197Au", "quadrupole_coupling_size_MHz": 353, "highest_NQR_line_MHz": 182}}}, "ground_state": {"method": "r²SCAN", "program": "dft", "energy_above_hull_meV_per_atom": 32, "magnetic_order": "none"}, "notes_on_the_results": {"notes": ["By Löwdin's projections in the DFT code, Au's d orbitals hold 9.55 electrons, and dxy + dx²−y² − (dxz + dyz)/2 − dz² is +0.05, with z along the axis of Vzz. These counts move charge from anions to cations, so they compare only between sites with like neighbours, and to about 0.03 electron. A positive imbalance makes Vzz more positive, but uneven p orbitals, which aren't counted, often outweigh it.", "The gradient at Au is less sure than the known error says. Those of linear gold(I) were 11 to 38% too small, and those of square-planar gold(III) up to 1.9 mm/s off, most of all where the measured one is near zero.", "At Ta, a coarser mesh of k-points may change the gradient by up to a quarter, or by 0.04 × 10²¹ V/m² where it is small."]}, "run_times": {"this_property": ["r²SCAN single point with electric field gradients (3 atoms, 19,773 k-points): 3.0 min on 4 vCPUs (Intel Xeon).", "r²SCAN single point with electric field gradients on a coarser k-mesh as a check (3 atoms, 7,200 k-points): 54 s on 4 vCPUs (Intel Xeon).", "r²SCAN single point (3 atoms, 4,608 k-points): 33 s on 4 vCPUs (Intel Xeon).", "Together these used 18 vCPU-minutes."]}}